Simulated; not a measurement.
{"series": "The ions of MoOₙFCl, in the gas", "what_changes": "the number of O ligands, n", "about": "These values are gathered from the members' own records, and the series may have further members that aren't given here. A pair of members is compared in the methods that have both. The methods disagree on it if two put it in opposite orders, each by more than any stated margin, and it's otherwise too close to tell if one is within that margin. Signs are counted likewise. A percentage is null where the mean size is within the margin. Agreement between methods doesn't show that they're right.", "quantities": [{"quantity": "the vertical ionisation energy, in eV", "methods_and_checks": ["Single points in PySCF, in a triple-zeta basis with diffuse functions (quadruple zeta for CCSD(T)), on ωB97X-D3(BJ) structures, with a shared spin–orbit shift and, unless the value is vertical, zero-point energy. A member may never have been made. The check that follows covers only the members that are marked as within it. On 24 measured vertical ionisation energies of transition metals' compounds (d⁰ and d¹⁰ halides and oxides, metallocenes and two carbonyls), ωB97M-V is off by a mean of 0.22 eV (2.3%), which passes the limit of 5% that was set beforehand, as do its trends."], "members": [{"member": "MoFCl", "note": "In r²SCAN-D4, MoFCl⁺ at the neutral's structure slid away from the electronic state that it started in.", "ωB97M-V": 8.89, "PBE0-D3(BJ)": 8.97, "r²SCAN-D4": 8.83, "B2GP-PLYP-D3(BJ)": 8.93, "CCSD(T)": 9.02}, {"member": "MoOFCl", "ωB97M-V": 9.86, "PBE0-D3(BJ)": 9.78, "r²SCAN-D4": 9.48, "B2GP-PLYP-D3(BJ)": 9.57, "CCSD(T)": 9.65}, {"member": "MoO2FCl", "note": "In the reference determinant of B2GP-PLYP-D3(BJ), MoO2FCl⁺ at the neutral's structure is a mixture of spins (⟨S²⟩ is 0.97, against 0.75 for a pure doublet), which makes B2GP-PLYP-D3(BJ) less sure.", "ωB97M-V": 12.25, "PBE0-D3(BJ)": 12.04, "r²SCAN-D4": 11.87, "B2GP-PLYP-D3(BJ)": 12.76, "CCSD(T)": 12.38}], "agreement": {"margin": 0.05, "all methods": {"on_each_member's_sign": {"agree": 3, "disagree": 0}, "on_each_pair's_order": {"agree": 3, "disagree": 0}}, "PBE0-D3(BJ) against ωB97M-V": {"on_each_member's_sign": {"agree": 3, "disagree": 0}, "on_each_pair's_order": {"agree": 3, "disagree": 0}, "mean_difference": -0.07, "mean_absolute_difference_as_percent_of_the_mean_size": 1.2, "mean_absolute_difference_in_changes_between_members_as_percent_of_their_mean_size": 8.6}, "r²SCAN-D4 against ωB97M-V": {"on_each_member's_sign": {"agree": 3, "disagree": 0}, "on_each_pair's_order": {"agree": 3, "disagree": 0}, "mean_difference": -0.273, "mean_absolute_difference_as_percent_of_the_mean_size": 2.6, "mean_absolute_difference_in_changes_between_members_as_percent_of_their_mean_size": 9.5}, "B2GP-PLYP-D3(BJ) against ωB97M-V": {"on_each_member's_sign": {"agree": 3, "disagree": 0}, "on_each_pair's_order": {"agree": 3, "disagree": 0}, "mean_difference": 0.0867, "mean_absolute_difference_as_percent_of_the_mean_size": 2.7, "mean_absolute_difference_in_changes_between_members_as_percent_of_their_mean_size": 23.8}, "CCSD(T) against ωB97M-V": {"on_each_member's_sign": {"agree": 3, "disagree": 0}, "on_each_pair's_order": {"agree": 3, "disagree": 0}, "mean_difference": 0.0167, "mean_absolute_difference_as_percent_of_the_mean_size": 1.5, "mean_absolute_difference_in_changes_between_members_as_percent_of_their_mean_size": 10.1}}}, {"quantity": "the adiabatic ionisation energy, in eV", "methods_and_checks": ["Single points in PySCF, in a triple-zeta basis with diffuse functions (quadruple zeta for CCSD(T)), on ωB97X-D3(BJ) structures, with a shared spin–orbit shift and, unless the value is vertical, zero-point energy. A member may never have been made. Each ion has the lowest form that any start reached. Other isomers weren't searched for, and may lie lower. The check that follows covers only the members that are marked as within it. On 23 measured adiabatic ionisation energies of transition metals' compounds (small oxides, carbonyls, Cp compounds and three monofluorides), ωB97M-V is off by a mean of 0.22 eV (2.9%), which passes the limit of 5% that was set beforehand, as do its trends."], "members": [{"member": "MoFCl", "ωB97M-V": 8.75, "PBE0-D3(BJ)": 8.74, "r²SCAN-D4": 8.64, "B2GP-PLYP-D3(BJ)": 8.67, "CCSD(T)": 8.71}, {"member": "MoOFCl", "ωB97M-V": 9.48, "PBE0-D3(BJ)": 9.39, "r²SCAN-D4": 9.15, "B2GP-PLYP-D3(BJ)": 9.23, "CCSD(T)": 9.38}, {"member": "MoO2FCl", "note": "In the reference determinant of B2GP-PLYP-D3(BJ), MoO2FCl⁺ is a mixture of spins (⟨S²⟩ is 0.91, against 0.75 for a pure doublet), which makes B2GP-PLYP-D3(BJ) less sure.", "ωB97M-V": 11.87, "PBE0-D3(BJ)": 11.7, "r²SCAN-D4": 11.59, "B2GP-PLYP-D3(BJ)": 12.24, "CCSD(T)": 12.01}], "agreement": {"margin": 0.05, "all methods": {"on_each_member's_sign": {"agree": 3, "disagree": 0}, "on_each_pair's_order": {"agree": 3, "disagree": 0}}, "PBE0-D3(BJ) against ωB97M-V": {"on_each_member's_sign": {"agree": 3, "disagree": 0}, "on_each_pair's_order": {"agree": 3, "disagree": 0}, "mean_difference": -0.09, "mean_absolute_difference_as_percent_of_the_mean_size": 0.9, "mean_absolute_difference_in_changes_between_members_as_percent_of_their_mean_size": 5.1}, "r²SCAN-D4 against ωB97M-V": {"on_each_member's_sign": {"agree": 3, "disagree": 0}, "on_each_pair's_order": {"agree": 3, "disagree": 0}, "mean_difference": -0.24, "mean_absolute_difference_as_percent_of_the_mean_size": 2.4, "mean_absolute_difference_in_changes_between_members_as_percent_of_their_mean_size": 7.1}, "B2GP-PLYP-D3(BJ) against ωB97M-V": {"on_each_member's_sign": {"agree": 3, "disagree": 0}, "on_each_pair's_order": {"agree": 3, "disagree": 0}, "mean_difference": 0.0133, "mean_absolute_difference_as_percent_of_the_mean_size": 2.3, "mean_absolute_difference_in_changes_between_members_as_percent_of_their_mean_size": 19.9}, "CCSD(T) against ωB97M-V": {"on_each_member's_sign": {"agree": 3, "disagree": 0}, "on_each_pair's_order": {"agree": 3, "disagree": 0}, "mean_difference": 0.0, "mean_absolute_difference_as_percent_of_the_mean_size": 0.9, "mean_absolute_difference_in_changes_between_members_as_percent_of_their_mean_size": 7.7}}}, {"quantity": "the adiabatic electron affinity, in eV", "methods_and_checks": ["Single points in PySCF, in a triple-zeta basis with diffuse functions (quadruple zeta for CCSD(T)), on ωB97X-D3(BJ) structures, with a shared spin–orbit shift and, unless the value is vertical, zero-point energy. A member may never have been made. Each ion has the lowest form that any start reached. Other isomers weren't searched for, and may lie lower. The check that follows covers only the members that are marked as within it. On 36 measured adiabatic electron affinities of transition metals' compounds (mostly oxides and carbonyls, with only two halides), ωB97M-V is off by a mean of 0.20 eV (9.8%), which passes the limit of 12% that was set beforehand, as do its trends."], "members": [{"member": "MoFCl", "ωB97M-V": 1.84, "PBE0-D3(BJ)": 1.91, "r²SCAN-D4": 1.87, "B2GP-PLYP-D3(BJ)": 1.89, "CCSD(T)": 1.97}, {"member": "MoOFCl", "ωB97M-V": 1.97, "PBE0-D3(BJ)": 1.76, "r²SCAN-D4": 1.72, "B2GP-PLYP-D3(BJ)": 1.87, "CCSD(T)": 1.94}, {"member": "MoO2FCl", "ωB97M-V": 2.5, "PBE0-D3(BJ)": 2.32, "r²SCAN-D4": 2.13, "B2GP-PLYP-D3(BJ)": 2.12, "CCSD(T)": 2.3}], "agreement": {"margin": 0.05, "all methods": {"on_each_member's_sign": {"agree": 3, "disagree": 0}, "on_each_pair's_order": {"agree": 2, "disagree": 1}}, "PBE0-D3(BJ) against ωB97M-V": {"on_each_member's_sign": {"agree": 3, "disagree": 0}, "on_each_pair's_order": {"agree": 2, "disagree": 1}, "mean_difference": -0.107, "mean_absolute_difference_as_percent_of_the_mean_size": 7.3, "mean_absolute_difference_in_changes_between_members_as_percent_of_their_mean_size": 42.4}, "r²SCAN-D4 against ωB97M-V": {"on_each_member's_sign": {"agree": 3, "disagree": 0}, "on_each_pair's_order": {"agree": 2, "disagree": 1}, "mean_difference": -0.197, "mean_absolute_difference_as_percent_of_the_mean_size": 10.3, "mean_absolute_difference_in_changes_between_members_as_percent_of_their_mean_size": 60.6}, "B2GP-PLYP-D3(BJ) against ωB97M-V": {"on_each_member's_sign": {"agree": 3, "disagree": 0}, "on_each_pair's_order": {"agree": 2, "disagree": 0, "too_close_to_tell": 1}, "mean_difference": -0.143, "mean_absolute_difference_as_percent_of_the_mean_size": 8.4, "mean_absolute_difference_in_changes_between_members_as_percent_of_their_mean_size": 65.2}, "CCSD(T) against ωB97M-V": {"on_each_member's_sign": {"agree": 3, "disagree": 0}, "on_each_pair's_order": {"agree": 2, "disagree": 0, "too_close_to_tell": 1}, "mean_difference": -0.0333, "mean_absolute_difference_as_percent_of_the_mean_size": 5.7, "mean_absolute_difference_in_changes_between_members_as_percent_of_their_mean_size": 50.0}}}, {"quantity": "the peak of the total cross section for ionisation by electrons, in Å²", "methods_and_checks": ["The binary-encounter-Bethe (BEB) model, on PySCF's Hartree–Fock orbitals with its threshold moved to DFT's ionisation energy, or on G₀W₀'s levels from ωB97X-D3(BJ). Both have core potentials beyond Ne. On 1 measured peak cross section of a transition metal's compound, BEB on Hartree–Fock's levels is off by 0.30 Å² (2.0%), but that is too few to judge."], "members": [{"member": "MoFCl", "BEB on Hartree–Fock's levels": 8.64, "BEB on G₀W₀'s levels": 10.1}, {"member": "MoOFCl", "BEB on Hartree–Fock's levels": 8.86, "BEB on G₀W₀'s levels": 10.4}, {"member": "MoO2FCl", "BEB on Hartree–Fock's levels": 9.36, "BEB on G₀W₀'s levels": 11.0}], "agreement": {"BEB on G₀W₀'s levels against BEB on Hartree–Fock's levels": {"on_each_member's_sign": {"agree": 3, "disagree": 0}, "on_each_pair's_order": {"agree": 3, "disagree": 0}, "mean_difference": 1.55, "mean_absolute_difference_as_percent_of_the_mean_size": 17.3, "mean_absolute_difference_in_changes_between_members_as_percent_of_their_mean_size": 25.0}}}, {"quantity": "the mean static electronic polarisability, in Å³", "methods_and_checks": ["ωB97M-V without its VV10 term, in PySCF, with all electrons in x2c-TZVPPall and diffuse functions. The polarisability is the electronic part alone, from the dipole in small static fields. The check that follows covers only the members that are marked as within it. On 16 measured polarisabilities (of hydrides, halides, three metallocenes and OsO4), ωB97M-V is off by a mean of 0.31 Å³ (3.6%), which passes the limit of 6% that was set beforehand, as do its trends."], "members": [{"member": "MoFCl", "ωB97M-V": 8.49}, {"member": "MoOFCl", "ωB97M-V": 7.98}, {"member": "MoO2FCl", "ωB97M-V": 8.37}]}]}